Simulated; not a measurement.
{"formula": "Cs2AgBiCl6", "space_group": "Fm-3m", "property": "relaxed structure and ground state", "method": {"name": "r²SCAN+D3", "program": "dft", "in_general": "The crystal is relaxed with density functional theory in a plane-wave PAW code, using r²SCAN+D3, with spin. That is r²SCAN, a meta-GGA functional, with the D3(BJ) correction for dispersion forces. DFT starts from a learned potential's guess (PET-MAD or PET-OMat) where that lies near the starting structure, and from the starting structure too where the guess goes far. A few collinear magnetic orders are tried wherever a moment survives, and the relaxation keeps the starting symmetry unless such an order lowers it. All this is at 0 K, for perfectly ordered crystals, without zero-point energy, spin–orbit coupling or a Hubbard U. D3 adds an attraction between pairs of atoms, whose strength goes by their elements and their numbers of neighbours. It is used with Becke–Johnson damping and without its three-body term. D4 has one, but its pair terms differ too, since they depend on charges and have other fitted numbers. In the binding between layers, chains or molecules, that difference outweighed the triples in about half of 38 crystals that we compared. For some elements the pairs' strength can change abruptly with the number of neighbours, which put steps of up to 75 meV per atom in the energies of their measured crystals as we scaled the cells. Such steps turned up with Cr, Mn, Fe, Co, Ni, Ge, Mo, Tc, Ru, Pd, In, Sn, W, Re, Tl and Pb, though seldom with some of them.", "caveats": ["Spin–orbit coupling, which is left out, may narrow this gap. In our tests on 266 insulators with bismuth, pooled over methods from PBE and r²SCAN to hybrids and G₀W₀, it took 0.45 eV off the gap in the median, and up to 1.7."]}, "values": {"volume_Å3_per_atom": 31.04, "density_g_per_cm3": 4.26, "formation_energy_eV_per_atom": -1.638, "band_gap_eV": 2.17, "least_direct_gap_eV": 3.18, "magnetic_order": "none"}, "structure": {"cell": {"a": 10.748}, "sites": [["Cs", "8c", 0.25, 0.25, 0.25], ["Ag", "4a", 0, 0, 0], ["Bi", "4b", 0.5, 0.5, 0.5], ["Cl", "24e", 0.2489, 0, 0]], "relaxed_in": "r²SCAN+D3", "starting_structure": "a measured one from the Crystallography Open Database", "before_relaxation": {"space_group": "Fm-3m", "cell": {"a": 10.793}, "sites": [["Cs", "8c", 0.25, 0.25, 0.25], ["Ag", "4a", 0, 0, 0], ["Bi", "4b", 0.5, 0.5, 0.5], ["Cl", "24e", 0.2522, 0, 0]]}}, "measured": ["Measured at an unlisted temperature: a = 10.793 Å (Gao et al., RSC Advances, 2024; COD 7249637). The relaxed volume is 1.2% smaller. In the measured cell, the relaxed fractional coordinates put every atom within 0.04 Å of its measured place."], "notes_on_the_results": {"notes": ["Relaxed Cs₂AgBiCl₆: space group Fm-3m, 10 atoms in the primitive cell, 31.04 Å³ per atom, 4.26 g/cm³", "Neighbours: Cs has 12 Cl at 3.80 Å [CsCl₁₂ cuboctahedron]. Ag has 6 Cl at 2.68 Å [AgCl₆ octahedron]. Bi has 6 Cl at 2.70 Å [BiCl₆ octahedron]. Cl has 1 Ag at 2.68 Å, 1 Bi at 2.70 Å (Ag–Cl–Bi 180°) and 4 Cs at 3.80 Å.", "Formation energy: −1.638 eV per atom, from bcc Cs (space group Im-3m), fcc Ag (space group Fm-3m), rhombohedral Bi (space group R-3m) and Cl₂ molecules.", "Magnetism: no moments survive from a start with parallel spins.", "Band gap (r²SCAN+D3): 2.17 eV, indirect, from X to L. The least direct gap is 3.18 eV, at a point near k = (0.78, 0.44, 0.22). Spin–orbit coupling, which is left out, may narrow this gap. In our tests on 266 insulators with bismuth, pooled over methods from PBE and r²SCAN to hybrids and G₀W₀, it took 0.45 eV off the gap in the median, and up to 1.7. Here k is in the reciprocal axes of the conventional cell."]}, "run_times": {"this_calculation": ["r²SCAN+D3 single point, 2 runs (10 atoms): 4 s (5×5×5 k-mesh) and 11 s (3×3×3 k-mesh, spin-polarised) on 4 vCPUs.", "r²SCAN+D3 relaxation (10 atoms, 3×3×3 k-mesh, 5 steps): 12 s on 4 vCPUs (AMD EPYC).", "r²SCAN+D3 single point with band energies, 2 runs (10 atoms, 3×3×3 k-mesh): 5 s (bands at 22 k-points) and 5 s (bands at 14 k-points) on 4 vCPUs (AMD EPYC).", "s-dftd3, D3 dispersion energies at several volumes (10 atoms): 1 s on 4 vCPUs (AMD EPYC).", "Together these used 2.5 vCPU-minutes."]}}